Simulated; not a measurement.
{"formula": "ZrOSCl6", "space_group": "P2_1/c", "property": "electric field gradients and quadrupole couplings", "method": {"name": "r²SCAN+rVV10", "program": "dft", "known_error": "In our tests on 74 crystals, 83 quadrupole couplings of various elements lay typically 10% from the measured ones, and within 25% four times in five, though small ones can be far off."}, "notes": ["The gradients are for atoms at rest. Vzz is the tensor's principal value of largest size. A coupling is the size of eQVzz/h, for the isotope's tabulated quadrupole moment Q (Stone, IAEA, INDC(NDS)-0833, 2021). A site's number counts its element's sites in the structure's order.", "The remaining notes are on the crystal's structure and ground state.", "A real form can lie above another if it is made at high pressure or temperature. DFT can also misrank two forms, as r²SCAN puts rutile above anatase, and hcp Co above bcc.", "Another structure of this formula may hold other molecules, as an isomer does, and then isn't a form of the same compound.", "In a crystal of molecules, the gap in r²SCAN+rVV10 was typically 35 to 45% narrower than by G₀W₀ in our tests."], "caution": "The crystal's structure or ground state is in some doubt; see the notes after the results.", "values": {"sites": {"Zr": {"Vzz_1e21_V_per_m2": 2.76, "asymmetry": 0.21, "isotope": "91Zr", "quadrupole_coupling_size_MHz": 11.7, "highest_NQR_line_MHz": 3.49}, "O": {"Vzz_1e21_V_per_m2": 12.6, "asymmetry": 0.16, "isotope": "17O", "quadrupole_coupling_size_MHz": 7.81, "highest_NQR_line_MHz": 2.33}, "S": {"Vzz_1e21_V_per_m2": -18.1, "asymmetry": 0.05, "isotope": "33S", "quadrupole_coupling_size_MHz": 30.4, "highest_NQR_line_MHz": 15.2}, "Cl1": {"Vzz_1e21_V_per_m2": -6.65, "asymmetry": 0.49, "Vzz_axis": "at 86° to its shortest bond (to Zr)", "isotope": "35Cl", "quadrupole_coupling_size_MHz": 13.1, "highest_NQR_line_MHz": 6.82}, "Cl2": {"Vzz_1e21_V_per_m2": 4.59, "asymmetry": 0.35, "Vzz_axis": "towards a neighbouring Zr", "isotope": "35Cl", "quadrupole_coupling_size_MHz": 9.07, "highest_NQR_line_MHz": 4.63}, "Cl3": {"Vzz_1e21_V_per_m2": 34.8, "asymmetry": 0.03, "Vzz_axis": "towards a neighbouring S", "isotope": "35Cl", "quadrupole_coupling_size_MHz": 68.7, "highest_NQR_line_MHz": 34.4}, "Cl4": {"Vzz_1e21_V_per_m2": 5.26, "asymmetry": 0.08, "Vzz_axis": "at 13° to its shortest bond (to Zr)", "isotope": "35Cl", "quadrupole_coupling_size_MHz": 10.4, "highest_NQR_line_MHz": 5.2}, "Cl5": {"Vzz_1e21_V_per_m2": 34.1, "asymmetry": 0.04, "Vzz_axis": "towards a neighbouring S", "isotope": "35Cl", "quadrupole_coupling_size_MHz": 67.3, "highest_NQR_line_MHz": 33.7}, "Cl6": {"Vzz_1e21_V_per_m2": 4.15, "asymmetry": 0.77, "Vzz_axis": "towards a neighbouring Zr", "isotope": "35Cl", "quadrupole_coupling_size_MHz": 8.19, "highest_NQR_line_MHz": 4.49}}}, "structure": {"cell": {"a": 7.037, "b": 23.563, "c": 6.645, "beta": 115.11}, "sites": [["Zr", "4e", 0.1588, 0.0703, 0.0027], ["O", "4e", 0.1727, 0.5952, 0.7372], ["S", "4e", 0.3394, 0.6297, 0.9042], ["Cl", "4e", 0.0396, 0.5243, 0.2874], ["Cl", "4e", 0.1769, 0.1575, 0.1892], ["Cl", "4e", 0.2236, 0.6561, 0.1254], ["Cl", "4e", 0.2752, 0.1033, 0.7386], ["Cl", "4e", 0.3314, 0.7067, 0.753], ["Cl", "4e", 0.477, 0.0299, 0.256]], "relaxed_in": "r²SCAN+rVV10", "starting_structure": "a measured one from the Crystallography Open Database"}, "ground_state": {"method": "r²SCAN+rVV10", "program": "dft", "energy_above_hull_meV_per_atom": 14, "magnetic_order": "none"}, "notes_on_the_results": {"notes": ["By Löwdin's projections, Cl1's p orbital along the axis of Vzz holds 1.88 electrons, and the two across it 1.77 each on average; Cl3's p orbital along the axis of Vzz holds 1.30 electrons, and the two across it 1.92 each on average; Cl5's p orbital along the axis of Vzz holds 1.31 electrons, and the two across it 1.93 each on average. These counts move charge from anions to cations, so they compare only between sites with like neighbours, and to about 0.03 electron. In our tests such counts followed large changes of a gradient, but not always those of about 10%.", "The remaining notes are on the crystal's structure and ground state.", "The crystal's relaxation moved far from the starting structure.", "Its cell's b ends 9% longer than in the measured structure from which it began, which is beyond the usual error.", "The crystal lies 14 meV per atom above another structure of this formula, one from the Materials Project in space group P2_1/c too but with its atoms arranged differently."]}, "run_times": {"this_property": ["r²SCAN+rVV10 single point with electric field gradients (36 atoms, 40 k-points): 33 s on 16 vCPUs (AMD EPYC).", "r²SCAN+rVV10 single point (36 atoms, 40 k-points): 28 s on 16 vCPUs (AMD EPYC).", "Together these used 16 vCPU-minutes."]}}